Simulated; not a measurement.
{"formula": "KEuIrH6", "space_group": "F-43m", "property": "band gap and magnetic moments under pressure", "method": {"name": "r²SCAN, from cells of slightly less and more volume with the shape and atoms relaxed, at 0 K", "program": "dft", "known_error": "In our tests of r²SCAN on nine mostly stiff crystals without moments, the gap's dE/d ln V was on average 1.0 eV from the measured one and its dE/dP 7 meV per GPa, though a soft crystal's error per GPa can be many times that, and those tests say nothing of a magnet's slopes."}, "notes": ["The remaining notes are on the crystal's structure and ground state.", "r²SCAN can make the volume of a compound of divalent Eu 5% too small.", "r²SCAN puts europium's filled 4f states too high, so the real gap may be much wider than r²SCAN's.", "The ground state's two gaps alone don't show whether spin–orbit coupling has inverted the bands.", "With spin–orbit coupling a gap in r²SCAN is usually too narrow, unless the bands are inverted, so it needn't be nearer the real one than the gap without.", "r²SCAN can choose the wrong magnetic order, or give one to a crystal that really has none."], "caution": "Some of these results are doubtful; see the notes after them.", "structure": {"cell": {"a": 7.679}, "sites": [["K", "4a", 0, 0, 0], ["Eu", "4b", 0.5, 0.5, 0.5], ["Ir", "4c", 0.25, 0.25, 0.25], ["H", "24g", 0.0317, 0.25, 0.25]], "relaxed_in": "r²SCAN", "starting_structure": "a calculated one, made by putting other elements into a structure from the Materials Project or the Crystallography Open Database and relaxing it with the learned potential PET-OMat"}, "values": {"gap_slope_with_pressure_meV_per_GPa": -55.1, "gap_slope_with_log_volume_eV": 2.13, "least_direct_gap_slope_with_log_volume_eV": 2.13, "log_moment_slope_with_log_volume": 0.02, "hydrostatic_bulk_modulus_GPa": 38.8}, "ground_state": {"method": "r²SCAN", "program": "dft", "energy_above_hull_meV_per_atom": 0, "band_gap_eV": 0.4, "band_gap_with_spin_orbit_eV": 0.14, "magnetic_order": "ferromagnetic"}, "notes_on_the_results": {"notes": ["With 2% less and more volume (steps of 0.02 in ln V), and the shape and atoms relaxed, in the same magnetic order, the pressure changes by +0.80 and −0.75 GPa, which is a bulk modulus of 38.8 GPa.", "The r²SCAN gap changes by −41 meV when squeezed and by +44 meV when stretched, so dE/d ln V is 2.13 eV and dE/dP is −55.1 meV per GPa.", "The gap stays direct, so the least direct gap has nearly the same slope.", "The integral of the spin density's size, which is 0.79 μB per atom, changes by −0.03% when squeezed and by +0.03% when stretched, so d ln m/d ln V is 0.02. The net moment doesn't change.", "Spin–orbit coupling more than halves the gap in r²SCAN, so these values, which leave it out, may be far off."]}, "run_times": {"this_property": ["r²SCAN relaxation in a fixed cell, 2 runs (9 atoms, 7×7×7 k-mesh, spin-polarised): 5 s (3 steps) and 12 s (1 step) on 16 vCPUs.", "r²SCAN relaxation in a fixed cell (9 atoms, 7×7×7 k-mesh, spin-polarised, 3 steps): 25 s on 4 vCPUs (Intel Xeon).", "r²SCAN single point with band energies, 3 runs (9 atoms, 7×7×7 k-mesh, bands at 22 k-points, spin-polarised): 20 to 21 s each on 4 vCPUs (Intel Xeon), summing to 61 s.", "Together these used 10 vCPU-minutes."]}}